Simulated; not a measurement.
{"reaction": "MnI(CO)5 → Mn(CO)5 + I", "what": "Loss of I from pentacarbonyliodomanganese as a radical, in the gas", "ligands": {"CO": "carbonyl"}, "about": "Each species is calculated as one uncharged molecule in vacuum, in its lowest form found, whatever its form in a real solid, liquid or vapour. Molecules are chosen to fill series, and some have never been made.", "series": ["Loss of X from Mn(CO)5X as a radical, in the gas"], "method": {"program": "The DFT code, in Gaussian basis sets, with all electrons and scalar relativity (X2C).", "structures": "Shapes, conformers and spins were searched with the learned potential OrbMol-v2. The lowest few of each spin were then relaxed in PBE0-D3(BJ), which also gave the harmonic vibrations. That used x2c-TZVPPall on C and H, and the energies' basis on other atoms.", "energies": "Single points on those structures, each with a search for lower electronic states, in x2c-TZVPPall (quadruple zeta from K on) with added diffuse functions, and with no counterpoise correction. Open shells are unrestricted, and so is a singlet where that lowers it. Each species has the spin that is lowest in ωB97M-V, which is the main method. ωB97M(2) is a double hybrid. Its second-order term can fail badly for a partly filled d shell, above all in the first row.", "CCSD(T)": "On restricted Hartree–Fock orbitals, in x2c-TZVPPall, plus MP2's change on going to x2c-QZVPPall with added diffuse functions. Hf to Hg instead have cc-pwCVTZ-PP and cc-pwCVQZ-PP, with core potentials. The valence is correlated, with any shells just under it, and the rest is frozen. It isn't extrapolated to a complete basis.", "thermal_terms": "An ideal gas at 1 bar, of rigid rotors with PBE0-D3(BJ)'s unscaled harmonic vibrations. The entropy of modes under about 100 cm⁻¹ is damped by Grimme's formula. Only one conformer counts, so entropies and free energies of floppy molecules are rough. All the methods share these terms, and the spin–orbit shift.", "charges_and_bond_orders": "Intrinsic charges and spin populations come from the DFT code's own form of intrinsic atomic orbitals, and bond orders are Wiberg–Mayer indices in similar orbitals.", "spin_orbit_coupling": "Its shift is that of self-consistent two-component PBE0, in a triple-zeta basis with spin–orbit core potentials on heavy atoms. A light degenerate radical has its first-order lowering instead, and a free F, Cl or Br atom has its hydride's shift plus that lowering (an atom's from the DFT code's built-in PBE atom)."}, "check_against_measurements": "On 30 measured transition metals' bond enthalpies (nearly all to F, Cl or methyl, and none of them to Zr or Hf), ωB97M-V is off by a mean of 18 kJ/mol (4.8%), and passes the marks that were set beforehand. Its changes between like molecules are 23% off, and 47 of the 49 clear ones have the right sign. The other methods' mean errors are PBE0-D3(BJ) 3.7%, r²SCAN-D4 6.2%, ωB97M(2) 5.3%, CCSD(T) 3.8% on 25. CCSD(T)'s leaves out 1 case with a free Cu atom or opposed spins, withheld by a rule made after this check showed that such values can be far off.", "check_of_the_search": "Of 139 random reactions that were searched again, with 2.5 times the effort and other random starts, 0 of 263 species and 2 of 32 saddles came out over 4 kJ/mol lower. The largest fall in a barrier was 41 kJ/mol (13%). The reaction enthalpies moved by a mean of 0.1 kJ/mol (0.04%). That leaves out 1 whose repeat hadn't ended.", "doubts": ["Some of these results are doubtful; see the notes after them."], "products_less_reactants": {"enthalpy_at_298_K_kJ_per_mol": {"ωB97M-V": 221.5, "PBE0-D3(BJ)": 211.4, "r²SCAN-D4": 205.4, "ωB97M(2)": 226.6, "CCSD(T)": 233.0}, "agreement": "The 5 values agree on its sign. They span 28 kJ/mol, or 12% of ωB97M-V's.", "its_parts_kJ_per_mol": {"ωB97M-V electronic energy": 255.3, "spin–orbit shift": -30.4, "PBE0-D3(BJ) zero-point energy": -4.8, "heating to 298 K": 1.3}, "PBE0-D3(BJ)_entropy_at_298_K_J_per_mol_K": 142, "ωB97M-V_Gibbs_energy_at_1_bar_kJ_per_mol": {"298 K": 179, "500 K": 150, "700 K": 120}, "D3(BJ)_dispersion's_part_of_PBE0's_value_kJ_per_mol": 11.3}, "the_broken_bond_in_PBE0-D3(BJ)": {"ligand": "I", "distances_Å": {"Mn–I": 2.684}, "bond_order": 0.43, "relaxed_force_constant_N_per_m": 124, "ligand's_intrinsic_charge_e": -0.35, "ligand's_Bader_charge_e": -0.39, "electronic_energy_to_part_the_unrelaxed_fragments_kJ_per_mol": 250, "their_relaxation_afterwards_kJ_per_mol": {"the rest": -5, "the ligand": 0}}, "ceilings_on_the_rate": {"method": "A rough ceiling, as no path was searched: the equilibrium constant, times the rate at which the two products would rejoin if every collision of hard spheres 5 Å across did so, and at most kT/h. A barrier to rejoining, a change of spin or the need to line up makes the real rate lower, perhaps by powers of ten. It's the forward rate alone, in the high-pressure limit, so a small molecule at a reactor's pressure can be far slower, and a surface far faster. The rates aren't checked against measurements, and an error of 10 kJ/mol changes one 8-fold at 300 °C. The methods share their entropies, whose error can be tenfold too, and isn't in the spread.", "200 °C": {"log10_of_the_rate_per_s": {"ωB97M-V": -7.3, "PBE0-D3(BJ)": -6.2, "r²SCAN-D4": -5.5, "ωB97M(2)": -7.9, "CCSD(T)": -8.6}, "spread_across_methods_in_powers_of_ten": 3.0, "in_ωB97M-V": {"set_by": "the products' parting", "ΔH_kJ_per_mol": 221, "log10_of_the_prefactor_of_exp(−ΔH/RT)_per_s": 17.1}}, "300 °C": {"log10_of_the_rate_per_s": {"ωB97M-V": -3.1, "PBE0-D3(BJ)": -2.1, "r²SCAN-D4": -1.6, "ωB97M(2)": -3.5, "CCSD(T)": -4.1}, "spread_across_methods_in_powers_of_ten": 2.5, "in_ωB97M-V": {"set_by": "the products' parting", "ΔH_kJ_per_mol": 221, "log10_of_the_prefactor_of_exp(−ΔH/RT)_per_s": 17.1}}, "400 °C": {"log10_of_the_rate_per_s": {"ωB97M-V": -0.1, "PBE0-D3(BJ)": 0.7, "r²SCAN-D4": 1.2, "ωB97M(2)": -0.5, "CCSD(T)": -1.0}, "spread_across_methods_in_powers_of_ten": 2.1, "in_ωB97M-V": {"set_by": "the products' parting", "ΔH_kJ_per_mol": 221, "log10_of_the_prefactor_of_exp(−ΔH/RT)_per_s": 17.0}}}, "species": [{"species": "MnI(CO)5", "name": "pentacarbonyliodomanganese", "formula": "C5IMnO5", "spin": "singlet", "spins_tried": ["singlet", "triplet", "quintet"], "starts_relaxed": {"by the learned potential": 26, "by DFT, until clearly higher": 3}, "in_PBE0-D3(BJ)": {"bonds_to_the_centre": [{"ligand": "I", "count": 1, "distances_Å": {"Mn–I": 2.684}, "bond_order": 0.43, "relaxed_force_constant_N_per_m": 124, "ligand's_intrinsic_charge_e": -0.35}, {"ligand": "CO", "count": 4, "distances_Å": {"Mn–C": 1.853}, "bond_order": 0.71, "relaxed_force_constant_N_per_m": 234, "ligand's_intrinsic_charge_e": -0.01}, {"ligand": "CO", "count": 1, "distances_Å": {"Mn–C": 1.795}, "bond_order": 0.91, "relaxed_force_constant_N_per_m": 305, "ligand's_intrinsic_charge_e": -0.05}], "angles_degrees": {"C–Mn–C": [90, 94, 172], "C–Mn–I": [86, 180]}, "centre's_charge_e": {"intrinsic": 0.43, "Bader": 0.98}, "dipole_moment_D": 2.76, "highest_filled_level_eV": -6.99, "orbital_gap_eV": 4.75, "zero_point_energy_kJ_per_mol": 117.5, "entropy_at_298_K_J_per_mol_K": 476, "strongest_harmonic_infrared_bands_[cm⁻¹,km/mol]": [[465, 49], [691, 494], [2118, 824], [2151, 2544], [2224, 164]], "atoms_Å": "Mn 0.000 0.000 0.000; I -1.800 -1.941 -0.441; C 1.109 -0.956 -1.136; O 1.781 -1.544 -1.830; C 1.204 1.298 0.295; O 1.967 2.121 0.482; C -1.290 0.761 1.092; O -2.081 1.221 1.757; C 0.574 -1.041 1.421; O 0.920 -1.682 2.287; C -0.755 0.847 -1.466; O -1.220 1.358 -2.361"}}, {"species": "Mn(CO)5", "name": "pentacarbonylmanganese", "formula": "C5MnO5", "spin": "doublet", "⟨S²⟩_in_ωB97M-V": 0.757, "spins_tried": ["doublet", "quartet"], "starts_relaxed": {"by the learned potential": 21, "by DFT, until clearly higher": 2}, "in_PBE0-D3(BJ)": {"bonds_to_the_centre": [{"ligand": "CO", "count": 4, "distances_Å": {"Mn–C": 1.841}, "bond_order": 0.79, "relaxed_force_constant_N_per_m": 255, "ligand's_intrinsic_charge_e": -0.08}, {"ligand": "CO", "count": 1, "distances_Å": {"Mn–C": 1.802}, "bond_order": 0.86, "relaxed_force_constant_N_per_m": 282, "ligand's_intrinsic_charge_e": -0.11}], "angles_degrees": {"C–Mn–C": [89, 96, 167]}, "centre's_charge_e": {"intrinsic": 0.44, "Bader": 0.93}, "centre's_intrinsic_spin_population": 0.58, "dipole_moment_D": 0.68, "highest_filled_level_eV": -6.46, "orbital_gap_eV": 2.96, "zero_point_energy_kJ_per_mol": 112.8, "entropy_at_298_K_J_per_mol_K": 437, "strongest_harmonic_infrared_bands_[cm⁻¹,km/mol]": [[476, 51], [562, 4], [677, 230], [688, 122], [2100, 4648]], "atoms_Å": "Mn 0.000 0.000 0.000; C 1.681 0.532 -0.528; O 2.715 0.863 -0.866; C -0.829 0.385 -1.553; O -1.353 0.628 -2.535; C -1.492 -0.619 0.882; O -2.421 -0.999 1.416; C -0.251 1.648 0.781; O -0.411 2.669 1.254; C 0.440 -1.736 -0.426; O 0.706 -2.806 -0.701"}}, {"species": "I", "name": "iodine atom", "formula": "I", "smiles": "[I]", "spin": "doublet", "⟨S²⟩_in_ωB97M-V": 0.753}], "notes_on_the_results": {"doubts": ["CCSD(T) is unsure for Mn(CO)5, whose T1 diagnostic is 0.041."]}, "run_times": ["search over shapes, conformers and spins, with the learned potential OrbMol-v2, 2 runs (11 to 12 atoms): 71 to 75 s each on 4 vCPUs (AMD EPYC).", "PBE0-D3(BJ) relaxations and vibrations, in the DFT code, 2 runs (11 to 12 atoms): 426 to 2,189 s each on 8 vCPUs (AMD EPYC).", "single points in four functionals, with PBE0's charges and bond orders, in the DFT code, 2 runs (11 to 12 atoms): 73 to 351 s each on 8 vCPUs (AMD EPYC).", "PBE0-D3(BJ) relaxations and vibrations, in the DFT code (1 atoms): 6 s on 4 vCPUs (AMD EPYC).", "single points in four functionals, with PBE0's charges and bond orders, in the DFT code (1 atoms): 7 s on 4 vCPUs (AMD EPYC).", "PBE0 single points without and with spin–orbit coupling, in the DFT code (12 atoms): 35 s on 8 vCPUs (AMD EPYC).", "CCSD(T) in a triple-zeta basis, and MP2 in a quadruple-zeta one, in the DFT code (12 atoms): 1,246 s on 16 vCPUs (AMD EPYC).", "PBE0 single points without and with spin–orbit coupling, in the DFT code, 2 runs (1 to 11 atoms): 4 to 154 s each on 4 vCPUs (AMD EPYC).", "CCSD(T) in a triple-zeta basis, and MP2 in a quadruple-zeta one, in the DFT code, in which at least one calculation stopped for want of memory (11 atoms): 581 s on 16 vCPUs (AMD EPYC).", "CCSD(T) in a triple-zeta basis, and MP2 in a quadruple-zeta one, in the DFT code (11 atoms): 1,425 s on 32 vCPUs (AMD EPYC).", "CCSD(T) in a triple-zeta basis, and MP2 in a quadruple-zeta one, in the DFT code (1 atoms): 5 s on 4 vCPUs (AMD EPYC).", "PBE0-D3(BJ) single points of the two unrelaxed fragments, in the DFT code (11 atoms): 18 s on 4 vCPUs (AMD EPYC)."]}